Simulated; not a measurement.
{"formula": "TiAl3C3", "space_group": "P6_3/mmc", "property": "plasma frequency and Fermi velocity", "method": {"name": "r²SCAN", "program": "The DFT code and BoltzTraP2 26.3.1", "known_error": "In our tests on 28 metals, its plasma frequencies missed the measured ones by 13% in the median and were mostly too high, most of all in the magnets Fe and FeSn, at 1.7 and 2.6 times the measured."}, "notes": ["BoltzTraP2 interpolated the bands from 320 irreducible k-points. The sums over the Fermi surface are at 300 K, without spin–orbit coupling. The plasma frequency is Drude's, unscreened. All electrons are taken to have one mean free path λ, which isn't calculated. Correlations that make electrons heavier are left out."], "values": {"plasma_frequency_eV": 3.75, "rms_fermi_velocity_1e5_m_per_s": 5.4, "resistivity_times_mean_free_path_1e-16_ohm_m2": 19.3, "lowest_plasma_frequency_eV": 0.69, "highest_plasma_frequency_eV": 4.57, "resistivity_times_mean_free_path_along_best_axis_1e-16_ohm_m2": 13.0, "resistivity_times_mean_free_path_along_worst_axis_1e-16_ohm_m2": 542}, "structure": {"cell": {"a": 3.294, "c": 16.275}, "sites": [["Ti", "2a", 0, 0, 0], ["Al", "2c", "1/3", "2/3", 0.25], ["Al", "4f", "1/3", "2/3", 0.6262], ["C", "2d", "1/3", "2/3", 0.75], ["C", "4f", "1/3", "2/3", 0.0837]], "relaxed_in": "r²SCAN", "starting_structure": "a calculated one from the Open Quantum Materials Database"}, "ground_state": {"method": "r²SCAN", "program": "dft", "energy_above_hull_meV_per_atom": 58, "magnetic_order": "none"}, "notes_on_the_results": {"notes": ["The plasma frequency is 4.57 eV in the ab plane and 0.69 along c, with a root mean square of 3.75.", "The resistivity times λ is 13.0 × 10⁻¹⁶ Ω m² in the ab plane and 542 along c, with a harmonic mean of 19.3."]}, "run_times": {"this_property": ["r²SCAN single point with band energies (14 atoms, 432 k-points, bands at 48 k-points): 10 s on 4 vCPUs (AMD EPYC).", "r²SCAN single point with band energies, 4 runs (14 atoms, 432 k-points): from 6 s (bands at 132 k-points) to 10 s (bands at 320 k-points) on 16 vCPUs (AMD EPYC), summing to 32 s.", "BoltzTraP2, band interpolation and Boltzmann transport, 3 runs (14 atoms, 5 bands): from 4 s (48 irreducible k-points) to 5 s (320 irreducible k-points) on 4 vCPUs (AMD EPYC), summing to 13 s.", "Together these used 10 vCPU-minutes."]}}